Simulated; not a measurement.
{"formula": "NiPd3", "space_group": "Pm-3m", "property": "Bader charges", "method": {"name": "r²SCAN, with Bader's analysis of the density", "program": "our DFT code", "known_error": "In our tests on over 100 crystals, our DFT code's and VASP's mean charges of an element differed by 0.01 e in the median, and by about 0.3 e at most, in perchlorates, where our DFT code's match a calculation with all the electrons."}, "notes": ["A Bader charge is not an oxidation state: in a salt it's usually smaller, and in an alloy it also counts how the atoms share the space.", "Our own script averages the atoms' charges, and gives any maximum of the density on a bond between two like atoms of a non-metal or metalloid to those atoms.", "Electrons between the atoms, as in an electride, count as an atom's unless the density has a maximum there.", "The remaining notes are on the crystal's structure and ground state.", "r²SCAN can give a metal moments that are too large, or that the real one lacks, and can choose the wrong order."], "values": {"mean_charges_e": {"Ni": 0.36, "Pd": -0.12}, "mean_basin_volumes_Å3": {"Ni": 11.1, "Pd": 15.0}}, "structure": {"cell": {"a": 3.826}, "sites": [["Ni", "1a", 0, 0, 0], ["Pd", "3c", 0, 0.5, 0.5]], "relaxed_in": "r²SCAN", "starting_structure": "a calculated one from the Alexandria database"}, "ground_state": {"method": "r²SCAN", "program": "our DFT code", "energy_above_hull_meV_per_atom": 51, "magnetic_order": "ferromagnetic"}, "notes_on_the_results": {"notes": ["The remaining notes are on the crystal's structure and ground state.", "The crystal lies 51 meV per atom above another structure of this formula, one built by analogy with a form of NiPdPt₂, in space group P4/mmm."]}, "run_times": {"this_property": ["Our DFT code, r²SCAN single point with Bader charges (4 atoms, 3,456 k-points, spin-polarised): 40 s on 4 vCPUs (AMD EPYC)."]}}